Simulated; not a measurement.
{"series": "Guests as interstitials at the Σ9 (221)[1-10] symmetric tilt boundary of RuAl (CsCl type)", "what_changes": "the guest", "about": "These values are gathered from the members' own records, and the series may have further members that aren't given here. A pair of members is compared in the methods that have both. The methods disagree on it if two put it in opposite orders, each by more than any stated margin, and it's otherwise too close to tell if one is within that margin. Signs are counted likewise. A percentage is null where the mean size is within the margin. Agreement between methods doesn't show that they're right.", "quantities": [{"quantity": "segregation energy, in eV: the guest's lowest form at the boundary less its lowest in the bulk, so negative where it's bound", "methods_and_checks": ["r²SCAN relaxations, from a learned potential's search, with the other methods as single points on those structures, scaled to their own lattices. They're at 0 K, with one guest in a small periodic cell. A guest is kept to its named sort of site, in the bulk too, though it may prefer another. In our tests on 6 cases in conducting compounds, twice the area moved the lowest segregation energy by 0.03 eV on average (3% of the mean size, and at most 0.05 eV), and the change in the work of separation by 0.02 eV on average (2% of the mean size, and at most 0.03 eV). Harder searches on other potentials found a form over 0.05 eV lower, in the bulk or at the boundary, in 1 of 20 random cases, and on the faces in 1 of 20. The wider cells were of NiAl, RuAl and TiN, the searches were in those, ZrN and TaN, and neither had a silicide or an antisite. An added guest in a conducting compound has many forms. Too few measurements could be compared to pass or fail our segregation energies in conducting compounds. Against the only one, a loosely measured free energy in NiAl, r²SCAN bound the guest too strongly, by 438% of the measured size."], "members": [{"member": "H as an interstitial", "r²SCAN": -0.44, "PBEsol": -0.43, "RPBE": -0.39}, {"member": "B as an interstitial", "r²SCAN": -1.78, "PBEsol": -1.75, "RPBE": -1.57}, {"member": "C as an interstitial", "r²SCAN": -0.97, "PBEsol": -0.97, "RPBE": -0.87}, {"member": "N as an interstitial", "r²SCAN": -0.64, "PBEsol": -0.68, "RPBE": -0.65}, {"member": "O as an interstitial", "r²SCAN": -1.29, "PBEsol": -1.31, "RPBE": -1.28}, {"member": "F as an interstitial", "r²SCAN": -2.68, "PBEsol": -2.63, "RPBE": -2.52}], "agreement": {"margin": 0.05, "all methods": {"on_each_member's_sign": {"agree": 6, "disagree": 0}, "on_each_pair's_order": {"agree": 15, "disagree": 0}}, "PBEsol against r²SCAN": {"on_each_member's_sign": {"agree": 6, "disagree": 0}, "on_each_pair's_order": {"agree": 15, "disagree": 0}, "mean_difference": 0.005, "mean_absolute_difference_as_percent_of_the_mean_size": 1.9, "mean_absolute_difference_in_changes_between_members_as_percent_of_their_mean_size": 4.1}, "RPBE against r²SCAN": {"on_each_member's_sign": {"agree": 6, "disagree": 0}, "on_each_pair's_order": {"agree": 15, "disagree": 0}, "mean_difference": 0.0867, "mean_absolute_difference_as_percent_of_the_mean_size": 6.9, "mean_absolute_difference_in_changes_between_members_as_percent_of_their_mean_size": 10.7}}}, {"quantity": "change in the ideal work of separation, in eV for each guest, when the boundary is parted into two free faces, with the guest in its lowest form on or just under either face", "methods_and_checks": ["r²SCAN relaxations, from a learned potential's search, with the other methods as single points on those structures, scaled to their own lattices. They're at 0 K, with one guest in a small periodic cell. A guest is kept to its named sort of site, in the bulk too, though it may prefer another. In our tests on 6 cases in conducting compounds, twice the area moved the lowest segregation energy by 0.03 eV on average (3% of the mean size, and at most 0.05 eV), and the change in the work of separation by 0.02 eV on average (2% of the mean size, and at most 0.03 eV). Harder searches on other potentials found a form over 0.05 eV lower, in the bulk or at the boundary, in 1 of 20 random cases, and on the faces in 1 of 20. The wider cells were of NiAl, RuAl and TiN, the searches were in those, ZrN and TaN, and neither had a silicide or an antisite. An added guest in a conducting compound has many forms. Too few measurements could be compared to pass or fail our changes to cohesion in conducting compounds. r²SCAN had the right sign for 0 of 2 guests that mechanical tests find to strengthen NiAl's boundaries, or for 2 of 2 with the guest left where the cut finds it. No other compound was checked."], "members": [{"member": "H as an interstitial", "note": "In r²SCAN, PBEsol and RPBE, on the faces, the cell without the guest is magnetic, and the guest can change its moments. So its faces are metastable, and the value of a guest that disturbs them is unsure by up to about 0.4 eV.", "r²SCAN": -0.65, "PBEsol": -0.63, "RPBE": -0.66}, {"member": "B as an interstitial", "note": "In r²SCAN, PBEsol and RPBE, on the faces, the cell without the guest is magnetic, and the guest can change its moments. So its faces are metastable, and the value of a guest that disturbs them is unsure by up to about 0.4 eV."}, {"member": "C as an interstitial", "note": "Relaxed again without the guest, the host of the lowest form on the faces ends in another form, 0.40 eV below the clean parted cell in r²SCAN. The guest's energies there count from that host. If it takes that form only once the guest has gone, they're too high by as much. In r²SCAN and RPBE, on the faces, the cell without the guest is magnetic, which may be an artefact. In r²SCAN, PBEsol and RPBE, on the faces, the cell without the guest is magnetic, and the guest can change its moments. So its faces are metastable, and the value of a guest that disturbs them is unsure by up to about 0.4 eV.", "r²SCAN": -0.57, "PBEsol": -0.55, "RPBE": -0.62}, {"member": "N as an interstitial", "note": "In r²SCAN, PBEsol and RPBE, on the faces, the cell without the guest is magnetic, and the guest can change its moments. So its faces are metastable, and the value of a guest that disturbs them is unsure by up to about 0.4 eV.", "r²SCAN": -0.55, "PBEsol": -1.16, "RPBE": -1.08}, {"member": "O as an interstitial", "note": "In r²SCAN, PBEsol and RPBE, on the faces, the cell without the guest is magnetic, and the guest can change its moments. So its faces are metastable, and the value of a guest that disturbs them is unsure by up to about 0.4 eV.", "r²SCAN": -0.86, "PBEsol": -0.97, "RPBE": -1.07}, {"member": "F as an interstitial", "note": "In r²SCAN, PBEsol and RPBE, on the faces, the cell without the guest is magnetic, and the guest can change its moments. So its faces are metastable, and the value of a guest that disturbs them is unsure by up to about 0.4 eV.", "r²SCAN": -2.43, "PBEsol": -2.53, "RPBE": -2.59}]}]}